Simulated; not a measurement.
{"formula": "Ba4RhCu", "space_group": "P2/m", "property": "one free layer's structure and bands, and the energy to peel it off the crystal", "method": {"name": "r²SCAN+rVV10", "program": "dft", "known_error": "Layers with moments or a Hubbard U are all but untested against measurement, and in our tests of r²SCAN+rVV10 on others its exfoliation energies lay within the wide scatter of measurements for three crystals and 35% under the one measurement for a fourth, and of gapless layers only graphene has been compared, whose work function it put 0.3 eV too low."}, "notes": ["The layer's values leave out spin–orbit coupling.", "r²SCAN can give a metal moments that the real one lacks, so the layer's may be false, and so may the bands that it has with them.", "The layer was relaxed with about 14 Å of vacuum between its images, keeping its symmetry, and wasn't tested for distortions or unstable vibrations. Its cell is converged to about 0.3% by its stress, with any steps made between relaxations in fixed cells.", "The space group and the ground state are the bulk crystal's, as are the sizes of the errors in the later notes, though their warnings about the method hold for the layer too."], "caution": "Some of these results are doubtful; see the notes after them.", "values": {"exfoliation_energy_meV_per_Å2": 31.3, "exfoliation_energy_meV_per_atom": 188, "layer_band_gap_eV": 0.0, "layer_states_at_fermi_level_per_eV_per_atom": 0.9, "layer_work_function_eV": 2.33, "layer_magnetic_order": "ferromagnetic", "layer_net_moment_μB_per_formula_unit": 0.39, "layer_thickness_between_outermost_nuclei_Å": 3.3, "layer_strain_when_freed_percent": 0.0, "layer_spacing_in_the_crystal_Å": 7.24, "shortest_contact_between_layers_Å": 4.59}, "structure": {"free_layer": {"layer_group_in_its_standard_setting": "p2/m11", "cell": {"a": 4.55, "b": 7.908, "gamma": 90.0}, "columns": ["element", "x", "y", "height_Å"], "atoms": [["Ba", 0.5, 0.6541, -1.65], ["Ba", 0.0, 0.1831, -1.638], ["Ba", 0.0, 0.8169, 1.638], ["Ba", 0.5, 0.3459, 1.65], ["Rh", 0.0, 0.5, 0.0], ["Cu", 0.5, 0.0, 0.0]], "relaxed_in": "r²SCAN+rVV10"}, "bulk_crystal": {"cell": {"a": 7.692, "b": 4.55, "c": 7.908, "beta": 109.69}, "sites": [["Ba", "2m", 0.23, 0, 0.7599], ["Ba", "2n", 0.2323, 0.5, 0.2294], ["Rh", "1a", 0, 0, 0], ["Cu", "1f", 0, 0.5, 0.5]], "relaxed_in": "r²SCAN+rVV10", "starting_structure": "a calculated one from the Alexandria database"}}, "ground_state": {"method": "r²SCAN+rVV10", "program": "dft", "energy_above_hull_meV_per_atom": 73, "magnetic_order": "none"}, "notes_on_the_results": {"notes": ["Those differ slightly, which adds to the error of any difference between the runs, and can by itself fail a check.", "Unlike the crystal, the free layer has moments, from a start with parallel spins, which alone was tried.", "The shortest contact between the crystal's layers is Ba–Ba, which may be partly a chemical bond, unlike those in the van der Waals crystals of our tests."]}, "run_times": {"this_property": ["r²SCAN+rVV10 single point, 9 runs (6 atoms, 756 k-points): 15 to 27 s each on 16 vCPUs (AMD EPYC), summing to 3.0 min.", "r²SCAN+rVV10 single point (6 atoms, 84 k-points, cell with vacuum): 95 s on 4 vCPUs (AMD EPYC).", "r²SCAN+rVV10 single point, 3 runs (6 atoms, 84 k-points, spin-polarised, cell with vacuum): 64 to 83 s each on 16 vCPUs (AMD EPYC), summing to 3.7 min.", "r²SCAN+rVV10 relaxation in a fixed cell, 3 runs (6 atoms, 84 k-points, spin-polarised, cell with vacuum, 4 steps): 2.2 to 2.6 min each on 16 vCPUs (AMD EPYC), summing to 7.3 min.", "r²SCAN+rVV10 single point with band energies (6 atoms, 84 k-points, bands at 118 k-points, spin-polarised, cell with vacuum): 80 s on 16 vCPUs (AMD EPYC).", "Together these used 4.2 vCPU-hours."]}}